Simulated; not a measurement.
{"material": "amorphous Fe₅₁Ni₃₄B₁₅", "nominal_atomic_percent": {"B": 15.0, "Fe": 51.0, "Ni": 34.0}, "how_its_cells_were_made": "The learned potential PET-OMat-S 1.0 cooled 4 melts of about 100 atoms (starting temperature 2600 to 3000 K) at 71 to 82 K/ps, with its pressure corrected to DFT's, to 45% of their starting temperature, and then to 300 K in a few ps. VASP, in r²SCAN at one k-point, with collinear spin from a ferromagnetic start, then relaxed each glass's atoms and volume at 0 K. So fast a quench leaves more disorder than a real glass has, and the composition may really crystallise or unmix.", "cell": "Number 4 of 4. One cell's values scatter about the glass's.", "atoms_in_the_cell": {"B": 16, "Fe": 53, "Ni": 35}, "structure": {"method": "A learned potential's quench, relaxed in r²SCAN by VASP.", "cubic_cell_side_angstrom": 10.322, "positions_angstrom": {"B": [[4.82, 2.05, 5.67], [4.19, 7.23, 7.69], [6.3, 10.17, 0.76], [10.29, 7.34, 3.34], [2.44, 4.45, 6.82], [4.69, 3.1, 0.7], [1.98, 4.2, 2.18], [5.05, 5.37, 4.32], [10.32, 6.38, 1.85], [2.41, 8.41, 0.61], [4.14, 3.01, 9.38], [8.95, 9.86, 9.01], [9.47, 8.03, 6.31], [6.11, 7.12, 2.0], [9.86, 8.62, 9.83], [8.68, 9.69, 2.69]], "Fe": [[4.24, 9.73, 0.04], [4.02, 5.0, 8.2], [3.61, 8.2, 5.73], [6.85, 10.14, 9.06], [0.2, 8.99, 7.81], [7.46, 0.98, 2.15], [2.07, 9.87, 4.91], [8.08, 5.37, 8.6], [8.68, 8.47, 4.49], [2.26, 3.72, 4.38], [8.38, 1.47, 10.19], [7.13, 4.9, 4.95], [4.85, 5.74, 0.64], [4.46, 4.19, 5.88], [2.31, 6.62, 7.25], [1.61, 0.66, 7.32], [7.65, 2.66, 8.2], [9.66, 1.17, 3.61], [4.17, 9.58, 3.63], [4.88, 1.01, 1.92], [5.72, 1.62, 9.98], [7.7, 2.87, 3.71], [2.34, 10.2, 1.98], [10.1, 10.1, 5.76], [9.97, 3.67, 4.25], [9.64, 6.38, 10.21], [6.45, 9.1, 2.68], [8.43, 7.47, 2.13], [1.53, 5.31, 9.08], [6.77, 2.76, 5.86], [7.77, 0.27, 4.64], [10.09, 6.45, 7.53], [0.59, 2.17, 10.16], [8.67, 5.08, 2.48], [2.97, 1.69, 0.36], [9.73, 1.23, 8.1], [5.9, 6.53, 8.73], [2.91, 9.0, 7.96], [1.46, 10.15, 9.83], [0.95, 7.67, 5.31], [5.24, 3.28, 3.82], [0.61, 3.08, 6.78], [5.3, 6.53, 6.09], [8.06, 9.45, 6.94], [8.03, 7.86, 8.94], [2.96, 2.39, 6.4], [0.41, 8.35, 1.3], [3.62, 5.39, 2.7], [9.27, 2.74, 1.86], [6.26, 0.68, 6.88], [2.31, 7.87, 3.21], [6.66, 3.24, 1.5], [7.63, 6.95, 6.58]], "Ni": [[2.96, 4.23, 0.34], [10.02, 3.93, 8.75], [1.28, 2.26, 2.4], [4.06, 0.16, 6.16], [1.27, 7.65, 9.41], [4.09, 7.87, 1.59], [3.75, 0.9, 8.53], [5.53, 8.72, 7.63], [2.01, 6.38, 1.12], [2.3, 3.05, 8.58], [3.55, 3.0, 2.31], [3.36, 1.49, 4.13], [6.02, 4.09, 9.59], [6.15, 8.18, 0.26], [0.42, 4.47, 1.02], [6.2, 5.22, 2.66], [1.07, 5.62, 3.35], [7.03, 6.98, 4.02], [3.0, 6.01, 4.93], [0.89, 5.2, 5.8], [10.13, 0.44, 1.41], [6.09, 8.9, 5.26], [9.28, 6.17, 4.79], [4.77, 7.28, 3.74], [8.29, 9.41, 0.66], [8.97, 1.97, 5.89], [1.09, 1.71, 4.95], [8.87, 4.42, 6.54], [7.24, 6.0, 0.53], [3.59, 7.22, 9.59], [5.14, 2.7, 7.7], [8.44, 3.98, 0.12], [0.31, 9.34, 3.41], [6.4, 4.68, 7.24], [5.7, 0.95, 4.25]]}}, "density": {"method": "The volume that VASP's r²SCAN gave after the learned potential's quench.", "known_error": "Against 31 measured amorphous metals it was 3% high on average, and its root-mean-square error in a change was 9%.", "g_per_cm3": 7.83}}